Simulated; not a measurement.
{"formula": "YNi4P3", "space_group": "P4/mmm", "property": "relaxed structure and formation energy", "method": {"name": "r²SCAN", "program": "dft", "known_error": "On compounds other than oxides and halides in our tests, it missed measured formation enthalpies by 0.06 eV per atom and volumes by 1.6% on average. Its competing phases and elements may have used any of our builds. Put on one zero, their energies agreed within 0.13 meV per atom in nine of ten, but about one magnetic run in fifty ended in another state."}, "notes": ["A learned potential took the relaxation's first steps, and DFT finished it. No distortion of lower symmetry was looked for, except any that an order of spins or orbitals brings, so the crystal may be unstable against one.", "The hull is built from a list of measured and predicted phases of these elements, in the same method. Most of those were relaxed by a learned potential and then loosely by DFT, which in a few left the potential's cell as it was.", "In our tests the cohesive energies of 22 transition metals missed by 0.4 eV per atom on average, and a compound carries its elements' errors in proportion.", "The states at the Fermi level are averaged over about 0.1 eV.", "A label such as P1 counts that element's sites, in the structure's order.", "The formation energy is relative to hcp Y (ferromagnetic in r²SCAN, unlike the real metal; the moments lower that metal by about 40 meV per Y atom), ferromagnetic fcc Ni and black P (measured enthalpies usually start from red P or else from white P, which lies higher).", "Our list of phases has no other structure of this formula, so none was compared."], "structure": {"cell": {"a": 3.808, "c": 7.22}, "sites": [["Y", "1a", 0, 0, 0], ["Ni", "4i", 0, 0.5, 0.3236], ["P", "1b", 0, 0, 0.5], ["P", "2h", 0.5, 0.5, 0.1604]], "relaxed_in": "r²SCAN", "before_relaxation": {"source": "a calculated one from the Alexandria database", "space_group": "P4/mmm", "cell": {"a": 3.835, "c": 7.265}, "sites": [["Y", "1a", 0, 0, 0], ["Ni", "4i", 0, 0.5, 0.3231], ["P", "1b", 0, 0, 0.5], ["P", "2h", 0.5, 0.5, 0.1587]]}}, "values": {"formation_energy_eV_per_atom": -0.859, "energy_above_hull_meV_per_atom": 23, "cohesive_energy_eV_per_atom": 4.97, "band_gap_eV": 0.0, "states_at_fermi_level_per_eV_per_atom": 0.56, "unenhanced_sommerfeld_coefficient_mJ_per_K2_per_mol_of_atoms": 1.32, "density_g_per_cm3": 6.61, "volume_Å3_per_atom": 13.08, "magnetic_order": "none", "dimensions_of_bonding": 3, "is_polar": false, "nearest_neighbours_Å": {"Ni–P": 2.24, "Y–P": 2.93}, "neighbours": {"Y": "8 P at 2.93 Å and 8 Ni at 3.01 Å [2 more P at 3.61 Å]", "Ni": "4 P (2 at 2.24 and 2 at 2.29 Å), 5 Ni (1 at 2.55 and 4 at 2.69 Å) and 2 Y at 3.01 Å [NiP₄ tetrahedron, angles 107 to 116°]", "P1": "8 Ni at 2.29 Å", "P2": "4 Ni at 2.24 Å, 1 P at 2.32 Å and 4 Y at 2.93 Å"}, "shortest_distances_of_other_pairs_Å": {"Y–Y": 3.81}, "lowest_mixture_of_other_formulas": [{"formula": "Y2Ni12P7", "space_group": "P-6", "share_of_atoms": 0.463, "formation_energy_eV_per_atom": -0.808, "structure_is_from": "the Materials Project"}, {"formula": "YNi2P2", "space_group": "I4/mmm", "share_of_atoms": 0.404, "formation_energy_eV_per_atom": -1.088, "structure_is_from": "the Materials Project"}, {"formula": "Ni5P4", "space_group": "P6_3mc", "share_of_atoms": 0.132, "formation_energy_eV_per_atom": -0.504, "structure_is_from": "the Materials Project"}], "energy_above_that_mixture_meV_per_atom": 23}, "notes_on_the_results": {"notes": ["Through its 8 P, Y shares faces with 4 Y, edges with 4 Y and 8 Ni, and corners with 16 Ni. Through its 4 P, Ni shares edges with 2 Y and 5 Ni, and corners with 4 Y and 10 Ni (Ni–P–Ni 108 to 180°).", "The relaxed crystal is itself among the listed phases, one from Alexandria.", "No lower state came from starting with parallel or opposed spins."]}, "run_times": {"relaxation_and_ground_state": ["The learned potential PET-OMat, first guess at the structure, which DFT may not use (8 atoms): 7 s on 4 vCPUs (Intel Xeon).", "r²SCAN single point, 12 runs: from 3 s (8 atoms, 392 k-points, light settings) to 17 s (16 atoms, 196 k-points, spin-polarised, light settings) on 4 vCPUs, summing to 95 s.", "r²SCAN single point (16 atoms, 150 k-points, spin-polarised, light settings): 11 s on 16 vCPUs (AMD EPYC).", "r²SCAN relaxation (8 atoms, 384 k-points, 5 steps): 13 s on 4 vCPUs (Intel Xeon Platinum 8488C).", "r²SCAN relaxation (8 atoms, 810 k-points, 4 steps): 11 s on 16 vCPUs (AMD EPYC).", "r²SCAN single point with band energies (8 atoms, 400 k-points, bands at 205 k-points): 10 s on 4 vCPUs (Intel Xeon 6975P-C).", "Together these used 14 vCPU-minutes."]}}